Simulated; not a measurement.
{"formula": "SnVSbO6", "space_group": "P-31c", "property": "relaxed structure and formation energy", "method": {"name": "r²SCAN+U (U = 1 eV on V)", "program": "dft", "known_error": "On oxides and halides with a U in our tests, it missed measured formation enthalpies by 0.03 eV per atom and volumes by 1% on average. Its competing phases and elements may have used any of our builds. Put on one zero, their energies agreed within 0.13 meV per atom in nine of ten, but about one magnetic run in fifty ended in another state."}, "notes": ["A learned potential took the relaxation's first steps, and DFT finished it. No distortion of lower symmetry was looked for, except any that an order of spins or orbitals brings, so the crystal may be unstable against one.", "The values with spin–orbit coupling rest on a further run, with no atom moved and the spins started along c. All the others leave it out.", "The hull is built from a list of measured and predicted phases of these elements, in the same method. Most of those were relaxed by a learned potential and then loosely by DFT, which in a few left the potential's cell as it was.", "The energies of the metals with a U, and of O₂, F₂ and Cl₂, each have a shift that is fitted to measured formation enthalpies.", "Its gap is called direct or indirect in the zone of the magnetic cell, which is twice as large as the crystal's primitive cell and folds its bands.", "In our tests on oxides, the gap in r²SCAN with a U missed measured ones by 0.5 eV on average, and was about as often too wide as too narrow.", "r²SCAN+U can choose the wrong magnetic order, or give one to a crystal that really has none."], "caution": "Some of these results are doubtful; see the notes after them.", "values": {"formation_energy_eV_per_atom": -1.971, "energy_above_hull_meV_per_atom": 81, "band_gap_eV": 0.91, "gap_is_direct": true, "least_direct_gap_eV": 0.91, "density_g_per_cm3": 6.38, "volume_Å3_per_atom": 11.21, "magnetic_order": "antiferromagnetic", "kind_of_order_is_decided_in_this_method": true, "net_moment_μB_per_formula_unit": 0.0, "formation_energy_with_spin_orbit_eV_per_atom": -1.963, "band_gap_with_spin_orbit_eV": 0.92, "dimensions_of_bonding": 3, "is_polar": false, "nearest_neighbours_Å": {"Sb–O": 1.99, "V–O": 2.01, "Sn–O": 2.09}, "neighbours": {"Sn": "6 O at 2.09 Å [SnO₆ octahedron]", "V": "6 O at 2.01 Å [VO₆ octahedron, angles 84 to 95°]", "Sb": "6 O at 1.99 Å [SbO₆ octahedron, angles 85 to 94°]", "O": "1 Sb at 1.99 Å, 1 V at 2.01 Å and 1 Sn at 2.09 Å"}, "shortest_distances_of_other_pairs_Å": {"V–Sb": 2.96, "Sn–V": 3.7, "Sn–Sb": 3.7}, "lowest_mixture_of_other_formulas": [{"formula": "VSbO4", "space_group": "I4_1md", "share_of_atoms": 0.667, "formation_energy_eV_per_atom": -2.094, "structure_is_from": "the Materials Project"}, {"formula": "SnO2", "space_group": "P4_2/mnm", "share_of_atoms": 0.333, "formation_energy_eV_per_atom": -1.968, "structure_is_from": "the Materials Project"}], "energy_above_that_mixture_meV_per_atom": 81}, "structure": {"cell": {"a": 5.124, "c": 8.873}, "sites": [["Sn", "2b", 0, 0, 0], ["V", "2c", "1/3", "2/3", 0.25], ["Sb", "2d", "2/3", "1/3", 0.25], ["O", "12i", 0.0036, 0.3424, 0.6301]], "relaxed_in": "r²SCAN+U (U = 1 eV on V)", "before_relaxation": {"source": "a calculated one from the Alexandria database", "space_group": "P-31c", "cell": {"a": 5.201, "c": 8.993}, "sites": [["Sn", "2b", 0, 0, 0], ["V", "2c", "1/3", "2/3", 0.25], ["Sb", "2d", "2/3", "1/3", 0.25], ["O", "12i", 0.0039, 0.3434, 0.6298]]}}, "notes_on_the_results": {"notes": ["Through its 6 O, Sn shares corners with 6 V and 6 Sb. Through its 6 O, V shares edges with 3 Sb, and corners with 6 Sn. Through its 6 O, Sb shares edges with 3 V, and corners with 6 Sn.", "The formation energy is relative to grey Sn, V's fitted energy, rhombohedral Sb and O₂'s fitted energy.", "Another structure of this formula, one built by analogy with a form of CrSnSbO₆, in space group P4_2nm, lies 81 meV per atom below the crystal. That structure has a formation energy of −2.052 eV per atom and 11.4 Å³ per atom, and is listed with 18 atoms in its primitive cell. On its own mesh of k-points, that structure's gap is 1.2 eV in r²SCAN+U (a full calculation may find another magnetic order, and a gap that differs by about 1 eV).", "Occupations of the d shells' natural orbitals, out of 1 for each spin, with U = 1 eV on V: V, majority 0.98 × 2, 0.25 × 2, 0.12 and minority 0.22 × 2, 0.09, 0.07 × 2.", "The electrons with a U may settle in several states, and this is the lowest that a search found in this cell."]}, "run_times": {"relaxation_and_ground_state": ["The learned potential PET-OMat, first guess at the structure, which DFT may not use (18 atoms): 8 s on 4 vCPUs (AMD EPYC).", "r²SCAN+U single point, 7 runs: from 10 s (18 atoms, 48 k-points, spin-polarised) to 26 s (18 atoms, 144 k-points, spin-polarised, light settings) on 4 vCPUs (AMD EPYC), summing to 1.8 min.", "r²SCAN+U single point, 7 runs (spin-polarised): from 12 s (18 atoms, 320 k-points) to 46 s (36 atoms, 160 k-points) on 16 vCPUs (AMD EPYC), summing to 2.4 min.", "r²SCAN+U search for the lowest filling of the orbitals, 2 runs (spin-polarised, light settings): 11 s (36 atoms, 12 k-points) and 54 s (18 atoms, 18 k-points) on 4 vCPUs (AMD EPYC).", "r²SCAN+U relaxation (18 atoms, 144 k-points, spin-polarised, 6 steps): 16 s on 16 vCPUs (AMD EPYC).", "r²SCAN+U single point with band energies, 3 runs (36 atoms, spin-polarised): from 23 s (45 k-points, bands at 13 k-points) to 84 s (160 k-points, bands at 129 k-points) on 16 vCPUs (AMD EPYC), summing to 2.4 min.", "r²SCAN+U+SOC single point with band energies (36 atoms, 45 k-points, bands at 13 k-points): 86 s on 16 vCPUs (AMD EPYC).", "Together these used 1.9 vCPU-hours."]}}